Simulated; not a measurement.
{"property": "energy of a planar fault", "host": "Pb", "host_structure": "fcc", "fault": "inclusion of four hexagonally stacked layers on (1 1 1)", "series": ["The inclusion of four hexagonally stacked layers on (1 1 1) in fcc crystals", "Planar faults in fcc Pb"], "definition": "The energy is the excess over the perfect crystal, for each unit of the fault's area. The energy is the whole inclusion's, with both its faces.", "method": "r²SCAN, with plane waves and PAW, in a periodic cell of 10 atoms with no vacuum, and one fault in its 29 Å. The stacking defines the structure, so none was searched for. The atoms and the cell relaxed along the normal, keeping the threefold symmetry. The plane waves faded out smoothly about a cutoff of 330 eV, with Gaussian smearing of 0.2 eV, and energies are taken to zero width. The k-mesh was 31×31×4, shifted off Γ. The DFT code's search for lower electronic states ran on each final structure, and included magnetic ones. PBEsol, RPBE and LDA repeated it as single points on r²SCAN's structures, at 300, 300 and 300 eV. The structures were scaled by 0.988 for PBEsol, 1.022 for RPBE and 0.977 for LDA, which brings the pure host to that functional's own volume. There is no spin–orbit coupling, and no vibration or temperature. Neighbours are listed out to 4.31 Å, or to 1.22 times the nearest one's distance if that is more.", "known_errors": "Against measured intrinsic faults in eight fcc metals, three of them from compilations, the median error was 7% (11 mJ/m²) in r²SCAN, 9% in PBEsol and 21% in RPBE. Other stackings weren't checked, nor any hcp metal but Co. Cells half as long again moved 14 faults' energies by 1.2 mJ/m² (0.5%) on average, and at most by 9 (2.5%). A metal's expansion is an estimate, corrected by its leftover stress and a guessed stiffness, and can differ by 0.05 Å from its relaxed structure's.", "fault_energy_mJ_per_m2": {"r2SCAN": 112, "PBEsol": 95.6, "RPBE": 99.4, "LDA": 95.5}, "agreement": "The methods agree on the sign. They span 16.5, or 16% of their mean size.", "at_the_fault_r2SCAN": {"energy_for_each_cell_of_the_plane_meV": 75.5, "area_of_that_cell_ang2": 10.8, "expansion_along_the_normal_ang": 0.08, "before_relaxing_mJ_per_m2": 115, "layers_by_cubic_or_hexagonal_stacking": "ccchhhhccc", "nearest_inequivalent_atoms": [{"element": "Pb", "height_ang": -4.36, "stacking": "hexagonal", "neighbours_ang": "6 Pb at 3.532, 3 Pb at 3.538, 3 Pb at 3.561", "bader_charge_e": 0.0}, {"element": "Pb", "height_ang": -1.44, "stacking": "hexagonal", "neighbours_ang": "9 Pb at 3.532, 3 Pb at 3.561", "bader_charge_e": 0.0}]}, "perfect_crystal_r2SCAN": {"space_group": "Fm-3m (225)", "unstrained_cell_to_which_the_indices_refer": {"a_ang": 4.995, "b_ang": 4.995, "c_ang": 4.995, "alpha": 90.0, "beta": 90.0, "gamma": 90.0}, "bulk_modulus_at_fixed_shape_and_sites_GPa": 44, "atoms": [{"element": "Pb", "neighbours_ang": "12 Pb at 3.532", "bader_charge_e": 0.0}]}, "structure_r2SCAN": {"space_group": "P-3m1 (164)", "cell_ang": [[3.532, 0.0, 0.0], [1.766, 3.059, 0.0], [0.0, 0.0, 28.915]], "atoms_ang": ["Pb 0.000 0.000 -0.035", "Pb 3.532 2.039 2.861", "Pb 1.766 1.020 5.725", "Pb 0.000 0.000 8.616", "Pb 1.766 1.020 11.536", "Pb 0.000 0.000 14.420", "Pb 1.766 1.020 17.340", "Pb 0.000 0.000 20.230", "Pb 3.532 2.039 23.095", "Pb 1.766 1.020 25.991"]}, "run_times": ["r²SCAN relaxation of the perfect crystal, in the DFT code (1 atoms): 9 s on 8 vCPUs (AMD EPYC).", "r²SCAN relaxation of a fault, with single points of it and of the perfect crystal, in the DFT code (10 atoms): 394 s on 16 vCPUs (AMD EPYC 9755).", "PBEsol search for the perfect crystal's volume, in the DFT code (1 atoms): 9 s on 8 vCPUs (Intel Xeon).", "PBEsol single points on r²SCAN's structures, in the DFT code (10 atoms): 88 s on 16 vCPUs (AMD EPYC 9755).", "RPBE search for the perfect crystal's volume, in the DFT code (1 atoms): 13 s on 8 vCPUs (Intel Xeon).", "RPBE single points on r²SCAN's structures, in the DFT code (10 atoms): 122 s on 16 vCPUs (AMD EPYC 9755).", "LDA search for the perfect crystal's volume, in the DFT code (1 atoms): 8 s on 8 vCPUs (Intel Xeon).", "LDA single points on r²SCAN's structures, in the DFT code (10 atoms): 80 s on 16 vCPUs (Intel Xeon 6975P-C)."]}